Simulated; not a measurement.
{"formula": "Sr2NbWN5", "space_group": "Cmc2_1", "property": "lattice thermal conductivity", "of": {"temperature_K": 600}, "method": {"name": "the phonons' Boltzmann equation with three-phonon, four-phonon and isotope scattering, and wave-like tunnelling between branches, on forces from r²SCAN", "program": "The DFT code, phono3py 4.13 and FourPhonon 1.3, with our own scripts for the force constants", "known_error": "In our test of r²SCAN near 300 K on 7 crystals with such strongly damped phonons, it was typically a factor of 1.4 from the measured value, and mostly too low."}, "notes": ["The crystal is taken as perfectly ordered, and any mixing of its elements on one kind of site, as in a solid solution, would usually lower the conductivity, and greatly if their masses differ widely.", "The conductivity is a mean over directions, for the perfect lattice as it is at 0 K, whether or not that survives to this temperature.", "The force constants were fitted to the forces in 78 randomly displaced supercells, with Born charges found by perturbation theory with r²SCAN.", "The strongest bonds set the cubic forces' share, which says little of a loosely held atom.", "The carriers' medians are weighted by the heat that each mode carries, and that of the free path needn't be the product of the other two. These medians follow whichever modes still carry the heat, so more scattering can raise them.", "The carriers' speed along a direction is only its part that way, and the figures that name no direction are of the mean.", "Branches are counted from the lowest at each wavevector.", "The phonons' mesh has 390 wavevectors, and a listed mode's share of the heat is that of all its equivalent wavevectors together. The modes nearest Γ also stand for the longer waves that the mesh misses, so their shares, and those of the lowest frequencies, depend on the mesh.", "Tunnelling between branches is in the conductivity, and is left out of the shares of the heat and of the medians.", "An element's sites are numbered in the order in which the structure lists them.", "Wavevectors q are in the reciprocal axes of the conventional cell.", "The values leave out spin–orbit coupling.", "The remaining notes are on the crystal's structure and ground state.", "The gap in r²SCAN is typically 20 to 30% too narrow, by our tests."], "caution": "Some of these results are doubtful; see the notes after them.", "structure": {"cell": {"a": 3.335, "b": 14.776, "c": 11.016}, "sites": [["Sr", "4a", 0, 0.1086, 0], ["Sr", "4a", 0, 0.1392, 0.3519], ["Nb", "4a", 0, 0.219, 0.6348], ["W", "4a", 0, 0.4452, 0.234], ["N", "4a", 0, 0.0349, 0.6513], ["N", "4a", 0, 0.2889, 0.0277], ["N", "4a", 0, 0.3236, 0.2775], ["N", "4a", 0, 0.3397, 0.6684], ["N", "4a", 0, 0.4977, 0.8769]], "relaxed_in": "r²SCAN", "starting_structure": "a calculated one from the Alexandria database"}, "values": {"conductivity_W_per_m_K": 2.3, "conductivity_by_axis_W_per_m_K": {"a": 4.2, "b": 1.3, "c": 1.5}, "isotopically_pure_conductivity_W_per_m_K": 2.3, "conductivity_in_100_nm_grains_W_per_m_K": 2.0, "conductivity_by_axis_within_one_100_nm_grain_W_per_m_K": {"a": 3.8, "b": 1.1, "c": 1.2}, "frequency_below_which_heat_is_carried_in_100_nm_grains_cm-1": {"50%": 75, "90%": 287}, "percent_of_heat_by_the_lowest_three_branches_in_100_nm_grains": 45, "lattice_thermal_diffusivity_mm2_per_s": 0.92, "isochoric_heat_capacity_MJ_per_m3_K": 2.53, "heat_carriers": {"median_free_path_nm": 8.2, "median_speed_km_per_s": 2.5, "median_lifetime_ps": 3.2, "percent_of_heat_capacity_that_carries_half_the_heat": 1.6}, "heat_carriers_along_the_best_direction": {"median_speed_km_per_s": 2.1, "median_lifetime_ps": 2.4, "percent_of_heat_capacity_that_carries_half_the_heat": 2.4}, "heat_carriers_along_the_worst_direction": {"median_speed_km_per_s": 2.1, "median_lifetime_ps": 5.6, "percent_of_heat_capacity_that_carries_half_the_heat": 0.23}, "frequency_below_which_heat_is_carried_cm-1": {"50%": 65, "90%": 202}, "percent_of_heat_by_frequency_cm-1": {"0 to 100": 67, "100 to 200": 22, "200 to 300": 2, "300 to 400": 1, "400 to 500": 1, "500 to 600": 1, "over 600": 4}, "percent_of_heat_by_branch": {"1": 19, "2": 16, "3": 17, "4": 6, "5": 5, "6": 3, "7 to 54": 34}, "modes_that_carry_the_most_heat": [{"branch": 3, "at": "q = (0, 0, 1/5)", "equivalent_wavevectors": 2, "frequency_cm-1": 24, "speed_km_per_s": 4.0, "lifetime_ps": 25, "percent_of_heat": 2.5}, {"branch": 3, "at": "q = (1/13, 0, 1/5)", "equivalent_wavevectors": 4, "frequency_cm-1": 52, "speed_km_per_s": 5.0, "lifetime_ps": 6.0, "percent_of_heat": 2.1}, {"branch": 3, "at": "q = (0, 1/3, 1/5)", "equivalent_wavevectors": 4, "frequency_cm-1": 45, "speed_km_per_s": 4.2, "lifetime_ps": 7.9, "percent_of_heat": 1.8}, {"branch": 2, "at": "q = (0, 0, 1/5)", "equivalent_wavevectors": 2, "frequency_cm-1": 18, "speed_km_per_s": 2.9, "lifetime_ps": 35, "percent_of_heat": 1.8}, {"branch": 3, "at": "q = (1/13, 0, 0)", "equivalent_wavevectors": 2, "frequency_cm-1": 46, "speed_km_per_s": 5.5, "lifetime_ps": 6.7, "percent_of_heat": 1.8}, {"branch": 1, "at": "q = (1/13, 0, 1/5)", "equivalent_wavevectors": 4, "frequency_cm-1": 25, "speed_km_per_s": 2.8, "lifetime_ps": 16, "percent_of_heat": 1.7}, {"branch": 1, "at": "q = (1/13, 0, 0)", "equivalent_wavevectors": 2, "frequency_cm-1": 22, "speed_km_per_s": 2.9, "lifetime_ps": 23, "percent_of_heat": 1.7}, {"branch": 1, "at": "q = (0, 0, 1/5)", "equivalent_wavevectors": 2, "frequency_cm-1": 16, "speed_km_per_s": 2.6, "lifetime_ps": 39, "percent_of_heat": 1.6}], "heat_capacity_weighted_anharmonic_linewidth_percent_of_frequency": 4.5, "cubic_forces_at_classical_thermal_displacements_percent_of_harmonic": 21, "four_phonon_percent_of_heat_carrying_phonons_scattering": 11, "tunnelling_percent_of_conductivity": 17}, "ground_state": {"method": "r²SCAN", "program": "dft", "energy_above_hull_meV_per_atom": 21, "magnetic_order": "none"}, "notes_on_the_results": {"notes": ["The conductivity would be 12% higher without four-phonon scattering, and 4% lower in the relaxation-time approximation.", "Our own correction for the longest sound waves, which phono3py's mesh samples poorly, gives 10% of the conductivity.", "The grains' walls are taken to scatter every phonon. The conductivity in grains includes 0.40 W/(m K) of tunnelling, which was calculated again with the walls' scattering added to the modes' widths. The values by axis within one grain include tunnelling.", "Tunnelling isn't calculated again for the mean values without four-phonon scattering and with one isotope of each element, but is held at 0.40 W/(m K).", "By the fitted force constants, the lowest optical mode at Γ is 60 cm⁻¹, moving the atoms mostly along a, with 35% of its kinetic energy on W, 28% on Sr (19% on Sr2), 26% on Nb and 11% on N; and the lowest mode of the waves that double the cell, at q = (0, 0, 1/2), is 39 cm⁻¹, moving the atoms mostly along a, with 35% of its kinetic energy on W, 33% on Sr (17% on Sr2 and 16% on Sr1), 20% on Nb and 12% on N. Under 40 cm⁻¹ the fit can be off by tens of cm⁻¹, and can hide a weak instability. A mode can be low because its atoms are heavy, so these shares needn't show which atom is held most loosely.", "At 600 K its phonons are strongly damped. Heat then also shifts their frequencies, which is left out, and can change the value by a third or more.", "A separate calculation of its harmonic spectrum, by frozen waves, found no imaginary mode at its own wavevectors."]}, "run_times": {"this_property": ["Drawing of randomly displaced supercells: 2 s on 4 vCPUs (AMD EPYC).", "r²SCAN single point, 80 runs: from 6 s (54 atoms, 2×2×2 k-mesh) to 39 s (90 atoms, 6 k-points) on 16 vCPUs, summing to 25 min.", "r²SCAN single point, 2 runs (54 atoms, 4 k-points): 20 to 29 s each on 4 vCPUs (Intel Xeon).", "r²SCAN DFPT permittivity and Born charges with their ground state (18 atoms, 81 k-points, further k-points of its own for the field's response): 41 s on 16 vCPUs (Intel Xeon).", "phono3py and FourPhonon, phonon Boltzmann transport with three-phonon scattering and randomly sampled four-phonon processes, after a fit of force constants to given forces (18 atoms, 390 three-phonon q-points): 3.6 min on 16 vCPUs (AMD EPYC).", "Together these used 7.8 vCPU-hours."]}}